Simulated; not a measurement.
{"formula": "TiSnO4", "space_group": "Cm", "property": "phonon spectrum", "method": {"name": "harmonic phonons by finite displacements in r²SCAN", "program": "The DFT code for the forces and phonopy 4.13 for the interpolation, with our own scripts for the force constants and sums", "known_error": "In our tests of r²SCAN on insulators without moments, the highest optical frequency at Γ, without any longitudinal shift, was typically 1.3% from the measured one (91 crystals) and the entropy at 298 K 1.2% (62), with nine in ten within about 6 and 4%, but one soft polar mode was 30% too low."}, "notes": ["The force constants are from frozen waves at 6 distinct wavevectors, on a superlattice that is at least 11 Å across.", "The LO–TO splitting is from Born charges and ε∞ found by perturbation theory with r²SCAN.", "The optical frequencies at Γ are without the shift of the longitudinal modes.", "The sums over the modes are given whether or not the crystal survives to each temperature, and leave out anharmonicity and thermal expansion.", "An instability between the calculated wavevectors could be missed, as could a weak one to a uniform strain.", "The Debye temperature is that of a Debye spectrum with the same mean frequency, and can lie far from the usual one, which rests on the sound waves.", "The dispersion's lines are in the reciprocal axes of the conventional cell, and run from Γ up to the wave that doubles the primitive cell. A point with * is interpolated, which is least sure for the lowest branches, and can make a real mode imaginary. At ζ = 0 the longitudinal modes have their shift for that direction.", "Wavevectors q are in the reciprocal axes of the conventional cell.", "The values leave out spin–orbit coupling.", "The remaining notes are on the crystal's structure and ground state.", "The gap in r²SCAN is typically 20 to 30% too narrow, by our tests."], "values": {"has_imaginary_modes": false, "highest_frequency_cm-1": 811, "optical_frequencies_at_gamma_cm-1": [92, 107, 121, 134, 146, 153, 164, 196, 200, 223, 243, 250, 254, 267, 269, 270, 279, 282, 292, 304, 314, 327, 335, 345, 351, 357, 396, 407, 417, 435, 444, 456, 458, 470, 490, 492, 500, 510, 514, 539, 553, 580, 603, 609, 615, 632, 679, 703, 743, 753, 796], "highest_longitudinal_frequency_at_gamma_cm-1": 811, "frequencies_at_zone_boundary_cm-1": {"q = (0, 0, 1/2)": [70, 81, 96, 102, 111, 122, 169, 173, 179, 185, 198, 203, 205, 216, 229, 252, 258, 270, 271, 271, 272, 277, 284, 304, 320, 333, 371, 376, 394, 396, 417, 426, 437, 462, 469, 479, 480, 486, 494, 501, 520, 527, 542, 556, 567, 610, 619, 646, 685, 705, 746, 747, 767, 797], "q = (1, 0, 1/2)": [80, 93, 122, 124, 130, 140, 162, 182, 197, 205, 208, 208, 219, 226, 244, 245, 262, 279, 287, 292, 295, 303, 309, 312, 319, 338, 352, 361, 373, 379, 401, 416, 427, 440, 456, 471, 480, 497, 503, 508, 520, 542, 554, 583, 594, 602, 612, 624, 675, 709, 728, 748, 770, 782], "q = (1, 0, 0)": [81, 90, 98, 111, 119, 124, 128, 151, 178, 214, 215, 223, 237, 249, 252, 256, 261, 270, 281, 288, 291, 296, 308, 314, 333, 339, 340, 345, 366, 380, 398, 415, 434, 459, 459, 466, 472, 496, 498, 505, 534, 544, 554, 565, 597, 613, 629, 649, 673, 680, 728, 746, 765, 784], "q = (1/2, 1/2, 0)": [89, 111, 119, 121, 133, 148, 156, 168, 177, 190, 197, 205, 212, 237, 244, 249, 263, 272, 280, 284, 289, 293, 300, 304, 320, 334, 358, 371, 381, 384, 401, 430, 435, 453, 463, 468, 482, 483, 499, 502, 529, 552, 569, 576, 598, 614, 640, 654, 670, 676, 738, 754, 759, 795], "q = (1/2, 1/2, 1/2)": [101, 111, 120, 121, 144, 152, 155, 169, 173, 182, 201, 212, 220, 233, 245, 251, 266, 270, 273, 288, 292, 299, 304, 318, 332, 338, 357, 371, 378, 382, 391, 421, 430, 449, 457, 466, 482, 488, 500, 510, 533, 548, 561, 579, 594, 602, 607, 666, 689, 700, 728, 734, 776, 803]}, "dispersion_cm-1": {"(ζ, 0, 0)": {"ζ = 0": [0, 0, 0, 92, 107, 122, 134, 149, 157, 164, 196, 200, 223, 243, 250, 254, 269, 269, 278, 279, 287, 292, 309, 318, 327, 335, 350, 351, 390, 407, 417, 429, 444, 453, 456, 466, 484, 492, 499, 510, 510, 538, 553, 577, 600, 609, 615, 627, 677, 699, 742, 749, 754, 800], "ζ = 1/2*": [67, 76, 89, 116, 118, 131, 149, 163, 167, 197, 205, 211, 223, 229, 236, 251, 260, 268, 279, 282, 283, 288, 297, 301, 329, 342, 359, 363, 390, 391, 406, 422, 436, 437, 465, 475, 478, 492, 504, 505, 521, 548, 551, 570, 595, 610, 624, 636, 664, 697, 733, 747, 760, 793], "ζ = 1": [81, 90, 98, 111, 119, 124, 128, 151, 178, 214, 215, 223, 237, 249, 252, 256, 261, 270, 281, 288, 291, 296, 308, 314, 333, 339, 340, 345, 366, 380, 398, 415, 434, 459, 459, 466, 472, 496, 498, 505, 534, 544, 554, 565, 597, 613, 629, 649, 673, 680, 728, 746, 765, 784]}, "(0, ζ, 0)": {"ζ = 0": [0, 0, 0, 107, 114, 121, 135, 146, 153, 164, 200, 222, 224, 250, 253, 267, 268, 270, 277, 282, 292, 304, 314, 317, 329, 345, 351, 357, 396, 407, 417, 419, 435, 448, 457, 458, 470, 490, 500, 506, 514, 539, 552, 570, 580, 603, 615, 632, 679, 703, 743, 753, 781, 796], "ζ = 1/2*": [70, 100, 119, 135, 141, 145, 156, 162, 168, 174, 189, 204, 210, 241, 242, 253, 257, 269, 278, 298, 305, 309, 313, 316, 321, 333, 351, 371, 379, 391, 400, 429, 438, 444, 458, 470, 475, 478, 499, 503, 521, 547, 562, 582, 606, 613, 632, 652, 685, 695, 712, 748, 774, 799], "ζ = 1": [81, 90, 98, 111, 119, 124, 128, 151, 178, 214, 215, 223, 237, 249, 252, 256, 261, 270, 281, 288, 291, 296, 308, 314, 333, 339, 340, 345, 366, 380, 398, 415, 434, 459, 459, 466, 472, 496, 498, 505, 534, 544, 554, 565, 597, 613, 629, 649, 673, 680, 728, 746, 765, 784]}, "(0, 0, ζ)": {"ζ = 0": [0, 0, 0, 92, 107, 121, 134, 147, 158, 168, 196, 201, 223, 243, 252, 254, 268, 269, 279, 279, 283, 292, 310, 315, 327, 335, 351, 351, 391, 407, 416, 433, 444, 451, 456, 467, 482, 491, 492, 510, 513, 529, 550, 553, 598, 609, 614, 632, 679, 703, 740, 749, 770, 800], "ζ = 1/4*": [44, 57, 89, 93, 105, 121, 138, 148, 169, 187, 195, 204, 211, 238, 246, 251, 257, 269, 274, 277, 282, 288, 294, 310, 315, 338, 361, 364, 393, 401, 419, 428, 440, 456, 468, 468, 480, 490, 493, 506, 517, 529, 545, 554, 580, 610, 616, 643, 681, 704, 739, 754, 767, 799], "ζ = 1/2": [70, 81, 96, 102, 111, 122, 169, 173, 179, 185, 198, 203, 205, 216, 229, 252, 258, 270, 271, 271, 272, 277, 284, 304, 320, 333, 371, 376, 394, 396, 417, 426, 437, 462, 469, 479, 480, 486, 494, 501, 520, 527, 542, 556, 567, 610, 619, 646, 685, 705, 746, 747, 767, 797]}}, "density_of_states": {"bin_width_cm-1": 50, "percent_of_modes": [0, 3, 9, 8, 8, 13, 7, 8, 6, 9, 7, 6, 5, 4, 4, 4, 0]}, "mean_frequency_cm-1": 386, "mean_frequency_by_element_cm-1": {"Ti": 294, "Sn": 208, "O": 454}, "debye_temperature_of_the_mean_frequency_K": 741, "widest_gap_cm-1": 0, "zero_point_energy_meV_per_atom": 71.8, "vibrational_free_energy_meV_per_atom": {"50 K": 72, "100 K": 71, "200 K": 64, "298 K": 50, "600 K": -28, "1000 K": -186}, "vibrational_entropy_J_per_K_mol_atoms": {"50 K": 0.7, "100 K": 3.4, "200 K": 10.4, "298 K": 16.9, "600 K": 31.6, "1000 K": 43.7}, "isochoric_heat_capacity_J_per_K_mol_atoms": {"50 K": 1.9, "100 K": 6.5, "200 K": 14.1, "298 K": 18.4, "600 K": 22.9, "1000 K": 24.2}, "isochoric_specific_heat_at_298_K_J_per_g_K": 0.48, "mean_on_site_force_constant_N_per_m": {"Ti": 311, "Sn": 415, "O": 224}, "rms_displacement_along_one_axis_at_298_K_Å": {"Ti": 0.068, "Sn": 0.057, "O": 0.073}, "rms_displacement_along_one_axis_at_0_K_Å": {"Ti": 0.04, "Sn": 0.03, "O": 0.054}, "rms_displacement_by_axis_at_298_K_Å": {"Ti": {"a": 0.066, "b": 0.072, "c": 0.07}, "Sn": {"a": 0.055, "b": 0.06, "c": 0.059}, "O": {"a": 0.072, "b": 0.076, "c": 0.076}}}, "structure": {"cell": {"a": 9.078, "b": 6.603, "c": 7.346, "beta": 112.33}, "sites": [["Ti", "2a", 0, 0, 0], ["Ti", "2a", 0.02, 0, 0.5073], ["Ti", "2a", 0.3414, 0, 0.8175], ["Sn", "2a", 0.343, 0, 0.317], ["Sn", "2a", 0.6761, 0, 0.1499], ["Sn", "2a", 0.6811, 0, 0.6532], ["O", "2a", 0.1153, 0, 0.7772], ["O", "2a", 0.2446, 0, 0.5303], ["O", "2a", 0.4383, 0, 0.1052], ["O", "2a", 0.5667, 0, 0.8463], ["O", "2a", 0.7909, 0, 0.4534], ["O", "2a", 0.9136, 0, 0.1893], ["O", "4b", 0.0144, 0.297, 0.4802], ["O", "4b", 0.1692, 0.1922, 0.1442], ["O", "4b", 0.351, 0.3019, 0.829]], "relaxed_in": "r²SCAN", "starting_structure": "a calculated one from the Materials Project"}, "ground_state": {"method": "r²SCAN", "program": "dft", "energy_above_hull_meV_per_atom": 34, "magnetic_order": "none"}, "notes_on_the_results": {"notes": ["The zone's boundary is listed only where a wave doubles the cell. The softest mode there has 54% of its kinetic energy on Ti and 37% on Sn, and moves the atoms mostly along b. Ti moves furthest.", "The spectrum has no gap wider than 6 cm⁻¹.", "The remaining notes are on the crystal's structure and ground state.", "Another structure of this formula, one from the Materials Project in space group Cmmm, lies 9 meV per atom below the crystal."]}, "run_times": {"this_property": ["r²SCAN single point (18 atoms, 144 k-points): 48 s on 4 vCPUs (AMD EPYC).", "r²SCAN single point, 273 runs: from 9 s (18 atoms, 144 k-points) to 43 s (36 atoms, 72 k-points) on 16 vCPUs (AMD EPYC), summing to 2.3 h.", "r²SCAN DFPT permittivity and Born charges with their ground state (18 atoms, 75 k-points, further k-points of its own for the field's response): 32 s on 16 vCPUs (AMD EPYC).", "phonopy, phonon spectrum and thermal properties from given force constants (18 atoms): 5 s on 4 vCPUs (AMD EPYC).", "phonopy, phonon density of states from given force constants (18 atoms): 3 s on 4 vCPUs (AMD EPYC).", "phonopy, phonon dispersion from given force constants (18 atoms): 1 s on 4 vCPUs (AMD EPYC).", "Together these used 36 vCPU-hours."]}}